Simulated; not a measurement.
{"formula": "Ba5Nb2O10", "space_group": "Cmc2_1", "property": "band gap under pressure", "method": {"name": "r²SCAN, from cells of slightly less and more volume with the shape and atoms relaxed, at 0 K", "program": "dft", "known_error": "In our tests of r²SCAN on nine mostly stiff crystals without moments, the gap's dE/d ln V was on average 1.0 eV from the measured one and its dE/dP 7 meV per GPa, though a soft crystal's error per GPa can be many times that."}, "notes": ["The remaining notes are on the crystal's structure and ground state.", "In a wide-gap oxide of Ti, V, Nb, Ta, Mo or W, the gap in r²SCAN is typically 0 to 15% below the measured edge of absorption, by our tests."], "caution": "Some of these results are doubtful; see the notes after them.", "structure": {"cell": {"a": 6.045, "b": 10.603, "c": 18.197}, "sites": [["Ba", "4a", 0, 0.0038, 0], ["Ba", "4a", 0, 0.0047, 0.2302], ["Ba", "4a", 0, 0.3111, 0.3874], ["Ba", "4a", 0, 0.3245, 0.6139], ["Ba", "4a", 0, 0.3477, 0.8425], ["Nb", "4a", 0, 0.3356, 0.0355], ["Nb", "4a", 0, 0.3407, 0.1967], ["O", "4a", 0, 0.071, 0.366], ["O", "4a", 0, 0.193, 0.1272], ["O", "4a", 0, 0.4769, 0.9734], ["O", "4a", 0, 0.4874, 0.7332], ["O", "8b", 0.2218, 0.407, 0.1109], ["O", "8b", 0.2289, 0.2373, 0.9904], ["O", "8b", 0.2398, 0.2847, 0.2549]], "relaxed_in": "r²SCAN", "starting_structure": "a calculated one from the Alexandria database"}, "values": {"gap_slope_with_pressure_meV_per_GPa": -52.9, "gap_slope_with_log_volume_eV": 3.66, "least_direct_gap_slope_with_log_volume_eV": 3.1, "hydrostatic_bulk_modulus_GPa": 69.2}, "ground_state": {"method": "r²SCAN", "program": "dft", "energy_above_hull_meV_per_atom": 17, "band_gap_eV": 3.2, "magnetic_order": "none"}, "notes_on_the_results": {"notes": ["With 2% less and more volume (steps of 0.02 in ln V), and the shape and atoms relaxed, the pressure changes by +1.46 and −1.30 GPa, which is a bulk modulus of 69.2 GPa. Each 1% of volume changes a by 0.35%, b by 0.51% and c by 0.14%.", "The r²SCAN gap changes by −74 meV when squeezed and by +72 meV when stretched, so dE/d ln V is 3.66 eV and dE/dP is −52.9 meV per GPa.", "The least direct gap changes by −61 meV when squeezed and by +63 meV when stretched, so its dE/d ln V is 3.10 eV and its dE/dP is −44.9 meV per GPa.", "Its elastic constants didn't settle whether the structure is mechanically stable, and these results are for it with its symmetry kept."]}, "run_times": {"this_property": ["r²SCAN relaxation in a fixed cell, 6 runs (34 atoms, 72 k-points): from 45 s (4 steps) to 72 s (6 steps) on 16 vCPUs (AMD EPYC), summing to 5.9 min.", "r²SCAN single point with band energies, 3 runs (34 atoms, 24 k-points): from 25 s (bands at 31 k-points) to 28 s (bands at 32 k-points) on 16 vCPUs, summing to 79 s.", "Together these used 1.9 vCPU-hours."]}}